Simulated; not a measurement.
{"title": "On bare amorphous Al₂O₃, one Al atom takes 3 Cl and then 1 py", "sort": "ligand addition", "process": "A model of a step in thermal atomic layer etching. Materials and reagents are varied systematically, so this pair needn't be a known or workable etch.", "surface": "bare amorphous Al₂O₃. The reacting atom is one of the top Al atoms, chosen for its low coordination. It starts with 3 O as neighbours.", "notation": "Each energy is that of its equation's right side less the left, so it's negative where energy is released. What isn't in square brackets is a gas. py is pyridine.", "series": [{"series": "On oxides, a metal atom takes 3 Cl and then 1 py", "what_changes": "the surface", "here": "bare amorphous Al₂O₃"}, {"series": "On bare amorphous Al₂O₃, one Al atom takes 3 Cl and then 1 of a neutral base", "what_changes": "the ligand", "here": "py"}, {"series": "On bare amorphous Al₂O₃, one Al atom takes 3 Cl and then one py after another", "what_changes": "their number", "here": 1}], "method": {"slab": "The slab was cut from a glass that the learned potential PET-MAD-S 1.6 quenched from the melt, and that r²SCAN+rVV10 relaxed to zero stress. Its lower part is held, and carries three split water molecules. That potential placed the water, and annealed the slab, and r²SCAN+rVV10 then chose among several forms. For this record DFT relaxed all but the 52 held atoms of the slab's 99 (Al₃₆H₆O₅₇), in a periodic cell of 10.36 by 10.70 Å at 90° (1.11 nm²) that is 30 Å high.", "dft": "Plane-wave PAW DFT in our DFT code, with a cutoff of 570 eV (around which the plane waves fade out), the Γ point alone, Gaussian smearing of 0.02 eV and a dipole correction. Each gas is one molecule in a box, at the same cutoff. Structures were converged on r²SCAN+rVV10's own forces, to 0.03 eV/Å unless a doubt says otherwise, by our optimiser, in which a learned potential only chooses the next point. Each energy is then a single point with a search for lower electronic states, magnetic ones included. The values in HSE06-D3(BJ), rev-vdW-DF2, RPBE and ωB97M-V are such single points on r²SCAN+rVV10's structures, and not those methods' own minima or saddles. RPBE has no dispersion term, so can put a state that dispersion binds, as it does a large adsorbed molecule, far too high.", "search": "Each changed surface was searched with the potential PET-MAD-S 1.6, learned from r²SCAN without spin, with D3(BJ) added, in 624 to 864 relaxations from random starts, short hot dynamics, ligands placed anew, hops of anions and hops of protons. Only forms in which every ligand is whole and bonded to the reacting atom, and no other metal atom has moved by over 1.6 Å, were counted. Those counts include a deeper search, from new starts and with more moves of anions, for the surface with 3 Cl on its Al atom and 3 H on its O atoms, the surface with 3 Cl and 1 py on its Al atom and 3 H on its O atoms and the surface without its Al atom and with 3 H in its place. Some of its starts had the Cl and OH where other ligands' searches had put them. The vacancy was also searched without the limit on moves, which gained 0.1 eV at most. Molecules' shapes and spins were searched with the learned potential OrbMol-v2. DFT relaxed the lowest one or few of each, and its own lowest is given. A lower form may exist."}, "known_errors": ["This sort of step hasn't been checked against measurements on surfaces.", "A search with twice the effort and another seed led DFT to a form of one of the changed surfaces over 0.1 eV lower in 11 of 46 repeated cases (by up to 1.33 eV). Those repeats were made without any deeper search. On halides, slabs with 1.5 to 2.1 times the atoms changed 12 cases' energies by 0.076 eV on average (2.1% of their mean size), and by at most 0.22. VASP, on the same structures and where it found the same total moments, changed 26 cases' energies by 0.035 eV on average (1.3% of their mean size), and by at most 0.18. A finer k-mesh changed 24 cases' energies by 0.007 eV on average (0.2% of their mean size), and by at most 0.08.", "With two or more ligands on the atom, one search alone can miss a far lower form. ", "Molecules and crystals passed our check of the changes between like cases, against measured or tabulated enthalpies, which include the vibrations that these energies lack. r²SCAN+rVV10's mean errors, with their shares of the enthalpies' mean size, were 0.17 eV (5%) for 19 sublimations of halides, 0.10 eV (9%) for 13 gaseous dimers and adducts, 0.31 eV (33%) for 9 gas reactions that each exchange two to four F for Cl (half of it from InF₃ alone) and 0.33 eV (35%) for 4 reactions that form gaseous acetylacetonates. In the first two groups its values mostly lie above the enthalpies. On r²SCAN+rVV10's structures the four shares were 4, 8, 50 and 52% in HSE06-D3(BJ); 11, 10, 39 and 46% in rev-vdW-DF2; 43, 42, 41 and 53% in RPBE; 4, 5, 35 and 24% in ωB97M-V.", "Energies are electronic ones, extrapolated to no smearing, with no zero-point, thermal or entropy terms and no spin–orbit coupling. They hold for this slab and coverage, and the slab's size wasn't varied for this case.", "These are differences between minima. No barrier was calculated, nor any decomposition of the ligands, and each gas is the one written molecule, though some would condense or form larger ones."], "doubts": ["This is one patch of 1.1 nm² of one glass, whose sites differ from each other and from other patches'."], "values": [{"quantity": "energy to take up the last ligand", "definition": "[the surface with 3 Cl on its Al atom and 3 H on its O atoms] + pyridine → [the surface with 3 Cl and 1 py on its Al atom and 3 H on its O atoms]", "eV": {"r²SCAN+rVV10": -1.14, "HSE06-D3(BJ)": -1.13, "rev-vdW-DF2": -1.16, "RPBE": -0.57, "ωB97M-V": -1.17}, "agreement": "The 4 methods with dispersion agree on the sign, and span 0.04 eV, or 4% of r²SCAN+rVV10's value. RPBE, without dispersion, has the same sign as r²SCAN+rVV10."}, {"quantity": "energy for the atom to leave with its ligands", "definition": "[the surface with 3 Cl and 1 py on its Al atom and 3 H on its O atoms] → [the surface without its Al atom and with 3 H in its place] + AlCl₃(py)", "eV": {"r²SCAN+rVV10": 2.57, "HSE06-D3(BJ)": 2.66, "rev-vdW-DF2": 2.41, "RPBE": 1.01, "ωB97M-V": 2.72}, "agreement": "The 4 methods with dispersion agree on the sign, and span 0.31 eV, or 12% of r²SCAN+rVV10's value. RPBE, without dispersion, has the same sign as r²SCAN+rVV10."}, {"quantity": "energy of the whole removal from this site", "definition": "[the starting surface] + 3 HCl + pyridine → [the surface without its Al atom and with 3 H in its place] + AlCl₃(py)", "eV": {"r²SCAN+rVV10": -3.95, "HSE06-D3(BJ)": -3.84, "rev-vdW-DF2": -3.61, "RPBE": -3.15, "ωB97M-V": -3.77}, "agreement": "The 4 methods with dispersion agree on the sign, and span 0.34 eV, or 9% of r²SCAN+rVV10's value. RPBE, without dispersion, has the same sign as r²SCAN+rVV10."}], "notes": ["In the search for the surface with 3 Cl on its Al atom and 3 H on its O atoms, the learned potential met a form 0.72 eV below its own lowest, in which a ligand was no longer bonded to the reacting atom, and which DFT didn't calculate. That form was passed over, so the state may be metastable.", "With 3 Cl, 1 proton lies under the surface, and no way there was calculated. So that state's energy isn't that of binding on top.", "With 3 Cl, 1 of the surface's own O has changed site. That state's energy includes this, on which the methods can differ much.", "With 3 Cl, the Al atom has moved 2.4 Å from its site.", "In the search for the surface with 3 Cl and 1 py on its Al atom and 3 H on its O atoms, the learned potential met a form 0.36 eV below its own lowest, in which a ligand was no longer bonded to the reacting atom, and which DFT didn't calculate. That form was passed over, so the state may be metastable.", "With 3 Cl and 1 py, 1 proton lies under the surface, and no way there was calculated. So that state's energy isn't that of binding on top.", "With 3 Cl and 1 py, 1 of the surface's own O has changed site. That state's energy includes this, on which the methods can differ much.", "With 3 Cl and 1 py, the Al atom has moved 3.2 Å from its site, and is already partly removed.", "Around the vacancy, 1 of the surface's own O has changed site. That state's energy includes this, on which the methods can differ much."], "states": {"about": "All of these are r²SCAN+rVV10's, unless a key names another method. An atom's number is its place in the cell, and a bonded neighbour is any atom within about 1.3 times the sum of the covalent radii. A slab's gap and edges are those of the whole thin slab at its k-points, surface states and underside included, so they aren't the material's own. Where a molecule has no bound empty level, its LUMO is a state of its box. The dipole is the whole cell's, and is positive where its positive end is on top. Numbers differ from state to state. Positions are those of the reacting atom, its ligands and their bonded neighbours, or of the atoms around a vacancy, with the vacuum along +z.", "each": [{"state": "the starting surface", "formula": "Al₃₆H₆O₅₇", "bonded_neighbours_Å": {"Al88": "O71 1.67, O82 1.67, O61 1.76"}, "bonds_that_tie_it_to_the_surface_Å": {"Al88": [1.67, 1.67, 1.76]}, "bader_charges_e": {"Al88": 2.54}, "gap_eV": {"r²SCAN+rVV10": 4.33, "HSE06-D3(BJ)": 5.39}, "band_edges_from_the_vacuum_eV": {"r²SCAN+rVV10": {"highest_filled": -7.2, "lowest_empty": -2.87}, "HSE06-D3(BJ)": {"highest_filled": -8.03, "lowest_empty": -2.64}}, "dipole_e_Å": -0.65, "positions_Å": "O61 0.70 5.59 14.79; O71 -1.60 6.80 16.09; O82 1.18 8.15 15.52; Al88 -0.02 6.99 15.59"}, {"state": "the surface with 3 Cl on its Al atom and 3 H on its O atoms", "formula": "Al₃₆H₉O₅₇Cl₃", "other_starts_relaxed_by_dft_lie_higher_by_eV": [0.13, 0.3, 0.41, 0.65, 0.65], "bonded_neighbours_Å": {"Al88": "O82 1.77, O81 1.87, Cl102 2.19, Cl104 2.30, Cl100 2.40", "H101": "O69 0.97", "H103": "O76 0.97", "H105": "O61 0.96"}, "bonds_that_tie_it_to_the_surface_Å": {"Al88": [1.77, 1.87]}, "ligands'_bonds_to_metal_atoms_Å": ["Cl: Cl100–Al75 2.25, Cl100–Al88 2.40", "Cl: Cl102–Al88 2.19", "Cl: Cl104–Al88 2.30, Cl104–Al89 2.37"], "rise_from_its_starting_place_Å": 0.82, "bader_charges_e": {"Al88": 2.53, "Cl100": -0.84, "Cl102": -0.82, "Cl104": -0.84, "sum over the ligands": -2.51}, "gap_eV": {"r²SCAN+rVV10": 4.47, "HSE06-D3(BJ)": 5.56}, "dipole_e_Å": -0.55}, {"state": "the surface with 3 Cl and 1 py on its Al atom and 3 H on its O atoms", "formula": "Al₃₆C₅H₁₄NO₅₇Cl₃", "other_starts_relaxed_by_dft_lie_higher_by_eV": [0.16, 0.27, 0.27, 0.87, 0.87, 0.92, 1.09], "bonded_neighbours_Å": {"Al88": "O81 1.79, N104 1.96, Cl115 2.13, Cl100 2.37, Cl116 2.38", "H101": "O76 0.96", "H102": "O61 0.96", "H103": "O82 0.99"}, "bonds_that_tie_it_to_the_surface_Å": {"Al88": [1.79]}, "ligands'_bonds_to_metal_atoms_Å": ["Cl: Cl100–Al75 2.27, Cl100–Al88 2.37", "py: N104–Al88 1.96", "Cl: Cl115–Al88 2.13", "Cl: Cl116–Al88 2.38, Cl116–Al89 2.32"], "rise_from_its_starting_place_Å": 1.84, "bader_charges_e": {"Al88": 2.52, "Cl100": -0.84, "N104": -1.51, "Cl115": -0.84, "Cl116": -0.84, "sum over the ligands": -2.49}, "gap_eV": {"r²SCAN+rVV10": 3.35, "HSE06-D3(BJ)": 4.58}, "band_edges_from_the_vacuum_eV": {"r²SCAN+rVV10": {"highest_filled": -6.44, "lowest_empty": -3.09}, "HSE06-D3(BJ)": {"highest_filled": -7.28, "lowest_empty": -2.71}}, "dipole_e_Å": -0.03, "positions_Å": "O61 1.29 7.89 15.45; Al75 -1.29 2.30 15.47; O76 -5.98 3.28 12.51; O81 -1.68 4.16 15.76; O82 0.68 5.45 14.74; Al88 -1.15 4.56 17.43; Al89 -2.74 5.55 15.05; Cl100 -0.49 2.30 17.59; H101 -5.69 2.65 11.84; H102 0.72 8.64 15.63; H103 0.49 6.40 14.97; N104 0.64 5.18 17.94; C105 0.75 6.24 18.76; C106 1.97 6.75 19.14; C107 3.13 6.16 18.65; C108 3.02 5.07 17.80; C109 1.76 4.61 17.47; H110 -0.18 6.67 19.11; H111 2.01 7.60 19.80; H112 4.10 6.54 18.93; H113 3.88 4.58 17.38; H114 1.63 3.76 16.80; Cl115 -2.44 4.53 19.12; Cl116 -1.78 6.77 16.78"}, {"state": "pyridine", "formula": "C₅H₅N", "bader_charges_e": {"N1": -1.24}}, {"state": "the surface without its Al atom and with 3 H in its place", "formula": "Al₃₅H₉O₅₇", "other_starts_relaxed_by_dft_lie_higher_by_eV": [0.63, 0.64, 0.72, 0.78, 0.79], "bonded_neighbours_Å": {"H99": "O71 0.96", "H100": "O82 1.01", "H101": "O61 0.96", "O61": "H101 0.96, Al73 1.76", "O82": "H100 1.01, Al80 1.75, Al54 1.78", "Al54": "O79 1.78, O82 1.78, O56 1.88, O42 1.93, O89 1.96", "Al80": "O69 1.67, O82 1.75, O46 1.79, O76 1.82", "Al73": "O85 1.70, O61 1.76, O57 1.81, O76 1.83", "Al88": "O89 1.73, O56 1.75, O81 1.78, O78 1.82", "Al75": "O89 1.80, O71 1.81, O77 1.82, O79 1.85, O67 1.91", "Al63": "O48 1.81, O79 1.82, O66 1.86, O52 1.86, O77 1.94"}, "gap_eV": {"r²SCAN+rVV10": 4.41, "HSE06-D3(BJ)": 5.43}, "dipole_e_Å": -0.17, "positions_Å": "Al54 9.90 4.70 13.91; O61 11.55 8.04 15.50; Al63 10.73 1.31 13.69; O71 7.02 2.21 15.61; Al73 13.11 8.31 14.74; Al75 8.63 2.67 14.93; Al80 12.75 5.33 14.39; O82 11.09 5.69 14.79; Al88 7.49 5.47 14.79; H99 6.67 2.26 16.50; H100 10.97 6.64 15.09; H101 11.05 8.84 15.70"}, {"state": "AlCl₃(py)", "formula": "AlC₅H₅NCl₃", "bonded_neighbours_Å": {"Al1": "N5 1.98, Cl3 2.11, Cl2 2.11, Cl4 2.12"}, "bader_charges_e": {"Al1": 2.48, "Cl2": -0.84, "Cl3": -0.84, "Cl4": -0.84, "N5": -1.49}, "homo_lumo_gap_eV": {"r²SCAN+rVV10": 3.82, "HSE06-D3(BJ)": 4.83}, "positions_Å": "Al1 11.47 7.14 8.89; Cl2 12.86 8.73 8.89; Cl3 11.53 5.93 7.16; Cl4 11.28 6.09 10.72; N5 9.74 8.07 8.69; C6 9.62 8.95 7.68; C7 8.43 9.62 7.44; C8 7.34 9.38 8.26; C9 7.47 8.47 9.30; C10 8.68 7.83 9.49; H11 10.50 9.10 7.08; H12 8.38 10.32 6.61; H13 6.40 9.89 8.09; H14 6.65 8.25 9.96; H15 8.85 7.12 10.28"}, {"state": "HCl", "formula": "HCl", "bonded_neighbours_Å": {"H1": "Cl2 1.28"}, "bader_charges_e": {"H1": 0.29, "Cl2": -0.29}}]}, "run_times": ["r²SCAN+rVV10 relaxation in our DFT code, with the learned potential PET-MAD choosing the steps, 27 runs (99 to 116 atoms): 27 to 144 s each on 16 vCPUs (AMD EPYC, AMD EPYC 9755, Intel Xeon, Intel Xeon 6975P-C).", "r²SCAN+rVV10 single point in our DFT code, with a search for lower electronic states, 27 runs (99 to 116 atoms): 37 to 323 s each on 16 vCPUs (AMD EPYC, Intel Xeon, Intel Xeon 6975P-C).", "search for low forms with the learned potential PET-MAD and D3(BJ), 21 runs (101 to 129 atoms): 808 to 4,331 s each on 16 vCPUs (AMD EPYC, Intel Xeon).", "search for low forms with the learned potential PET-MAD and D3(BJ), 2 runs (99 atoms): 2,168 to 2,262 s each on 32 vCPUs (AMD EPYC).", "rev-vdW-DF2 single point in our DFT code, with a search for lower electronic states, 5 runs (99 to 116 atoms): 28 to 135 s each on 16 vCPUs (AMD EPYC, Intel Xeon, Intel Xeon 6975P-C).", "RPBE single point in our DFT code, with a search for lower electronic states, 5 runs (99 to 116 atoms): 33 to 96 s each on 16 vCPUs (AMD EPYC, AMD EPYC 9755, Intel Xeon, Intel Xeon 6975P-C).", "HSE06-D3(BJ) single point in our DFT code, with a search for lower electronic states (99 atoms): 18 s on one H200.", "ωB97M-V single point in our DFT code, with a search for lower electronic states (99 atoms): 24 s on one H200.", "HSE06-D3(BJ) single point in our DFT code, with a search for lower electronic states, 2 runs (105 to 116 atoms): 15 to 16 s each on one H100.", "ωB97M-V single point in our DFT code, with a search for lower electronic states, 2 runs (105 to 116 atoms): 28 to 29 s each on one H100.", "search for a molecule's low forms with the learned potential OrbMol-v2, 3 runs (2 to 15 atoms): 9 to 45 s each on 8 vCPUs (AMD EPYC, Intel Xeon).", "r²SCAN+rVV10 relaxation of a molecule in our DFT code, with the learned potential OrbMol-v2 choosing the steps, 3 runs (2 to 15 atoms): 13 to 208 s each on 16 vCPUs (AMD EPYC, Intel Xeon).", "r²SCAN+rVV10 single point of a molecule in our DFT code, with a search for lower electronic states, 3 runs (2 to 15 atoms): 37 to 134 s each on 8 vCPUs (AMD EPYC, Intel Xeon).", "rev-vdW-DF2 single point of a molecule in our DFT code, with a search for lower electronic states, 3 runs (2 to 15 atoms): 21 to 67 s each on 8 vCPUs (AMD EPYC, Intel Xeon).", "RPBE single point of a molecule in our DFT code, with a search for lower electronic states, 3 runs (2 to 15 atoms): 9 to 21 s each on 8 vCPUs (AMD EPYC).", "HSE06-D3(BJ) single point of a molecule in our DFT code, with a search for lower electronic states, 2 runs (2 to 11 atoms): 17 to 37 s each on 8 vCPUs (AMD EPYC).", "ωB97M-V single point of a molecule in our DFT code, with a search for lower electronic states, 2 runs (2 to 11 atoms): 60 to 92 s each on 8 vCPUs (AMD EPYC).", "HSE06-D3(BJ) single point in our DFT code, with a search for lower electronic states, 2 runs (101 atoms): 112 to 121 s each on 16 vCPUs (AMD EPYC).", "ωB97M-V single point in our DFT code, with a search for lower electronic states, 2 runs (101 atoms): 477 to 789 s each on 16 vCPUs (AMD EPYC, Intel Xeon).", "HSE06-D3(BJ) single point of a molecule in our DFT code, with a search for lower electronic states (15 atoms): 166 s on 16 vCPUs (Intel Xeon).", "ωB97M-V single point of a molecule in our DFT code, with a search for lower electronic states (15 atoms): 148 s on 16 vCPUs (Intel Xeon)."]}